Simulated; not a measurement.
{"formula": "AgVI3", "space_group": "R-3", "property": "Bader charges", "method": {"name": "r²SCAN+U+rVV10 (U = 1 eV on V), with Bader's analysis of the density", "program": "our DFT code", "known_error": "In our tests on over 100 crystals, our DFT code's and VASP's mean charges of an element differed by 0.01 e in the median, and by about 0.3 e at most, in perchlorates, where our DFT code's match a calculation with all the electrons."}, "notes": ["A Bader charge is not an oxidation state: in a salt it's usually smaller, and in an alloy it also counts how the atoms share the space.", "Our own script averages the atoms' charges, and gives any maximum of the density on a bond between two like atoms of a non-metal or metalloid to those atoms.", "The values leave out spin–orbit coupling.", "The remaining notes are on the crystal's structure and ground state.", "In our tests on five chlorides and bromides, the gap in r²SCAN with a U was up to 1.5 eV too narrow.", "r²SCAN+U+rVV10 can choose the wrong magnetic order, or give one to a crystal that really has none."], "caution": "The crystal's structure or ground state is in some doubt; see the notes after the results.", "values": {"mean_charges_e": {"Ag": 0.31, "V": 1.22, "I": -0.51}, "mean_basin_volumes_Å3": {"Ag": 23.6, "V": 13.6, "I": 40.9}}, "structure": {"cell": {"a": 7.399, "c": 20.223}, "sites": [["Ag", "6c", 0, 0, 0.0725], ["V", "6c", 0, 0, 0.3342], ["I", "18f", -0.0029, 0.3683, 0.0821]], "relaxed_in": "r²SCAN+U+rVV10 (U = 1 eV on V)", "starting_structure": "a calculated one, made by putting other elements into a structure from the Materials Project or the Crystallography Open Database and relaxing it with the learned potential PET-OMat"}, "ground_state": {"method": "r²SCAN+U+rVV10", "program": "our DFT code", "energy_above_hull_meV_per_atom": 24, "magnetic_order": "ferromagnetic", "kind_of_order_is_decided_in_this_method": false}, "notes_on_the_results": {"notes": ["The remaining notes are on the crystal's structure and ground state.", "The magnetic order is undecided, since the lowest states are too close to rank with confidence.", "The gap depends on the order: in r²SCAN+U+rVV10 and on the same k-points, another state, with opposed spins and no net moment, has a gap that is 0.13 eV wider."]}, "run_times": {"this_property": ["Our DFT code, r²SCAN+U+rVV10 single point with Bader charges (10 atoms, 128 k-points, spin-polarised): 31 s on 16 vCPUs (Intel Xeon)."]}}